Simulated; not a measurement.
{"formula": "Ba2FePtO6", "space_group": "R-3m", "property": "band gap", "method": {"name": "HSE06, without phonons or spin–orbit coupling", "program": "dft", "known_error": "In our tests on 44 magnetic insulators of 3d metals, HSE06 missed the measured gap, mostly an edge of absorption, by 0.7 eV on average, and was usually too wide."}, "notes": ["The least direct gap is taken within one spin.", "HSE06's band edges were sought on its k-mesh, at points where the ground state's bands lie at or near their edges, and where its own levels pointed to a narrower gap. So a place that symmetry doesn't fix is usually taken from those bands, and is only rough.", "HSE06 with spin–orbit coupling isn't set up here for magnets.", "Spin–orbit coupling, which is left out, may change this gap.", "Coordinates of k are in the reciprocal axes of the conventional cell.", "The remaining notes are on the crystal's structure and ground state.", "The magnetic orders were compared without spin–orbit coupling, which is strong on Pt, and can change which is lowest.", "r²SCAN+U can choose the wrong magnetic order, or give one to a crystal that really has none."], "caution": "Some of these results are doubtful; see the notes after them.", "values": {"band_gap_eV": 0.33, "gap_type": "indirect, but nearly direct", "valence_top_at": "near k = (0.27, 0.09, 0.27)", "conduction_bottom_at": "near k = (0.18, 0.01, 0.27)", "least_direct_gap_eV": 0.36, "least_direct_gap_at": "near k = (0.24, 0.01, 0.34)", "band_gap_with_spin_orbit_eV": null, "sizes_of_the_largest_moments_within_atomic_spheres_μB": {"Fe": 3.88, "Pt": 0.43, "O": 0.23}}, "structure": {"cell": {"a": 5.767, "c": 28.607}, "sites": [["Ba", "6c", 0, 0, 0.1279], ["Ba", "6c", 0, 0, 0.2856], ["Fe", "6c", 0, 0, 0.4059], ["Pt", "3a", 0, 0, 0], ["Pt", "3b", 0, 0, 0.5], ["O", "18h", 0.154, 0.846, 0.4567], ["O", "18h", 0.1635, 0.8365, 0.0402]], "relaxed_in": "r²SCAN+U (U = 2.5 eV on Fe)", "starting_structure": "a calculated one from the Alexandria database"}, "ground_state": {"method": "r²SCAN+U", "program": "dft", "energy_above_hull_meV_per_atom": 10, "band_gap_eV": 0.0, "band_gap_with_spin_orbit_eV": 0.0, "magnetic_order": "ferrimagnetic", "kind_of_order_is_decided_in_this_method": false}, "notes_on_the_results": {"notes": ["At their nearest, the two edges' k-points lie 0.18 Å⁻¹ apart.", "Both edges belong to the minority spin.", "HSE06 can hold up moments and open a false gap in a compound of a 4d or 5d metal that is really a metal, as many ruthenates and molybdates are.", "The remaining notes are on the crystal's structure and ground state.", "The magnetic order is undecided, since the lowest states are too close to rank with confidence.", "In its magnetic order, a distortion shifts atoms by up to 0.03 Å, which is averaged out in the structure that is given.", "The crystal comes out as a metal with its U, which suits insulators: a U favours moments, and an order of charges or orbitals that would open a gap can be missed.", "Spin–orbit coupling takes the ground state's density of states at the Fermi level from 0.33 to 0.49 per eV per atom."]}, "run_times": {"this_property": ["HSE06 single point with band energies, 4 runs (20 atoms, 64 k-points, spin-polarised): from 2.4 min (bands at 5 k-points) to 5.4 min (bands at 19 k-points) on 16 vCPUs (AMD EPYC), summing to 16 min.", "HSE06 single point with band energies (20 atoms, 64 k-points, bands at 5 k-points, spin-polarised): 96 s on 32 vCPUs (AMD EPYC).", "PBEsol+U single point, 4 runs (20 atoms, 16 k-points, spin-polarised): 10 to 16 s each on 4 vCPUs (AMD EPYC), summing to 55 s.", "PBEsol+U search for the lowest filling of the orbitals (20 atoms, 16 k-points, spin-polarised, light settings): 25 s on 4 vCPUs (AMD EPYC).", "Together these used 5.3 vCPU-hours."]}}